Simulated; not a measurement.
{"formula": "Tl2Mg(SeO4)2·6H2O", "space_group": "P2_1/c", "property": "refractive index and optical absorption", "method": {"name": "r²SCAN by independent particles, moved to HSE06's gap, without excitons, local fields, phonons or spin–orbit coupling", "program": "dft", "known_error": "In our tests on 54 crystals with direct gaps over 1.2 eV, it missed the refractive index measured below the gap by 3% on average, while Abbe numbers were about a quarter too high, and absorption near the edge was often only half the measured."}, "notes": ["If p, d or f levels of Tl form a band edge, spin–orbit coupling mixes them, which can brighten a weak or forbidden transition, though not one that parity forbids, and can shrink the spread between polarisations.", "The onsets share the error of HSE06's gap. In our tests on 56 compounds of Tl, Pb or Bi, HSE06 without spin–orbit coupling missed the measured gap by 0.5 eV on average, and was usually too wide.", "Coordinates of k are in the reciprocal axes of the conventional cell.", "The remaining notes are on the crystal's structure and ground state.", "The gap in r²SCAN is typically 20 to 30% too narrow, by our tests.", "With spin–orbit coupling a gap in r²SCAN is usually too narrow, so it needn't be nearer the real one than the gap without."], "caution": "Some of these results are doubtful; see the notes after them.", "values": {"refractive_index_at_long_wavelengths": 1.68, "electronic_permittivity": 2.81, "refractive_index_at_589_nm": 1.7, "birefringence_at_long_wavelengths": 0.007, "birefringence_at_589_nm": 0.007, "abbe_number": 39, "onset_of_direct_absorption_at_1_per_μm_eV": 5.66, "onset_above_band_gap_eV": 0.19, "onset_of_direct_absorption_at_10_per_μm_eV": 5.84, "direct_absorption_at_589_nm_per_μm": 0, "efficiency_of_an_ideal_solar_cell_0.5_μm_thick_by_direct_absorption_percent": 0.0}, "measured": ["Measured: refractive index 1.6337 (at 589 nm, middle principal value).", "Measured: refractive index 1.625 (Tutton's salt, at 589 nm, least principal value).", "Measured: size of the birefringence 0.0154 (monoclinic Tutton's salt, single crystal, at 589 nm)."], "structure": {"cell": {"a": 6.299, "b": 12.543, "c": 9.35, "beta": 105.1}, "sites": [["Tl", "4e", 0.3473, 0.1558, 0.6361], ["Mg", "2a", 0, 0, 0], ["H", "4e", 0.0037, 0.1864, 0.8584], ["H", "4e", 0.0674, 0.5973, 0.7622], ["H", "4e", 0.0975, 0.1227, 0.2452], ["H", "4e", 0.3192, 0.0849, 0.2125], ["H", "4e", 0.3387, 0.5569, 0.4011], ["H", "4e", 0.3313, 0.6399, 0.5243], ["Se", "4e", 0.2671, 0.6341, 0.0904], ["O", "4e", 0.0266, 0.1111, 0.838], ["O", "4e", 0.0324, 0.677, 0.1181], ["O", "4e", 0.1656, 0.1039, 0.1658], ["O", "4e", 0.2244, 0.5658, 0.9357], ["O", "4e", 0.2911, 0.5666, 0.4919], ["O", "4e", 0.3948, 0.5554, 0.228], ["O", "4e", 0.43, 0.7364, 0.0856]], "relaxed_in": "r²SCAN", "starting_structure": "a measured one from the Crystallography Open Database"}, "ground_state": {"method": "r²SCAN", "program": "dft", "energy_above_hull_meV_per_atom": 0, "magnetic_order": "none"}, "notes_on_the_results": {"notes": ["Every transition is moved up by 0.89 eV, which makes the least direct gap 5.49 eV, as in HSE06. That is also its band gap, to within 0.02 eV.", "The transition across r²SCAN's least direct gap, at the zone-boundary point k = (0.5, 0, 0), is weak: its Kane energy 2|p|²/m is 0.42 eV, as a mean over polarisations. That is summed over the 2 transitions within about 0.03 eV of the lowest. The first transition at that point whose mean Kane energy is 1 eV or more lies 0.21 eV higher.", "Some polarisation reaches 1 per μm at 5.52 eV, and at 5.73 eV all of them do, a spread of 0.21 eV. The first polarisation lies along b and the last at 3° from c, 90° apart.", "Up to 12 eV, the mean ε₂, smoothed by 0.1 eV, has peaks of 2.2 at 6.1 eV, 4.3 at 7.5 eV, 2.6 at 9.8 eV and 2.7 at 11.1 eV.", "Spin–orbit coupling, which is left out, narrows the least direct gap by 0.17 eV, and may move the onsets by as much.", "The remaining notes are on the crystal's structure and ground state.", "The ground state's band edges weren't searched for again with spin–orbit coupling, so its gap with that may be too wide."]}, "run_times": {"this_property": ["HSE06 single point with band energies (62 atoms, 12 k-points, bands at 7 k-points): 45 s on 32 vCPUs (AMD EPYC).", "r²SCAN single point with independent-particle optics (62 atoms, 24 k-points, 327 bands, k·p interpolation between the k-points): 66 s on 16 vCPUs (AMD EPYC).", "r²SCAN single point with independent-particle optics (62 atoms, 24 k-points, 1 k-point for the optics, 107 empty bands): 34 s on 16 vCPUs (AMD EPYC).", "Together these used 51 vCPU-minutes."]}}